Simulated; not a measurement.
{"series": "Core levels after adsorption of the compounds MBr4 on amorphous Al₂O₃ with 7.2 OH per nm²", "what_changes": "the central atom M", "about": "These values are gathered from the members' own records, and the series may have further members that aren't given here. A pair of members is compared in the methods that have both. The methods disagree on it if two put it in opposite orders, each by more than any stated margin, and it's otherwise too close to tell if one is within that margin. Signs are counted likewise. A percentage is null where the mean size is within the margin. Agreement between methods doesn't show that they're right.", "quantities": [{"quantity": "shift of the named atom's line from the free molecule's, in eV", "methods_and_checks": ["Plane-wave PAW DFT in VASP 6.6.1, as the difference of total energies with and without a core hole, corrected on a surface for the hole's periodic images. Each functional takes the same structure, which r²SCAN+rVV10 in our DFT code relaxed, mostly from a learned potential's proposal. Each element's binding energies are tied to one measured line, so the functionals' agreement on their size shows little, and it's their changes between members that test them. The runs have a frozen core, and on our test molecules r²SCAN's 2p shifts of Al, Si, P and S were on average 6 to 7% larger than all-electron PySCF's, by up to 0.6 eV, and some metals' were off by as large a share or more. A small shift whose initial- and final-state parts nearly cancel can be off by a larger one. A member with unlike atoms of an element gives the sort that its note names. Unless the quantity names an element, that atom can be of another element from one member to the next, as the one that binds comes first. Outside metals each face has its own zero, its vacuum level, so a change of binding energy between faces includes that of their potentials, and spectra wouldn't show it as it stands. Members can differ in their site and coverage, and their own records have the known errors."], "members": [{"member": "SiBr4", "note": "2p3/2 of Si in SiBr4, bonded to 4 Br, and to O of the surface; counted from free SiBr4's Si bonded to 4 Br; its sort is unchecked against measurements", "r²SCAN": -1.45, "HSE06": -1.43, "PBEsol": -1.52}, {"member": "TiBr4", "note": "2p3/2 of Ti in TiBr4, bonded to 4 Br, and to 2 O of the surface; counted from free TiBr4's Ti bonded to 4 Br; its own record has a doubt; its sort is unchecked against measurements. Its energy was slow to settle, probably as electrons drifted into a level that the hole pulls down, so every functional's value may include some or all of that transfer.", "r²SCAN": -1.51, "HSE06": -1.36, "PBEsol": -1.57}, {"member": "HfBr4", "note": "4f7/2 of Hf in HfBr4, bonded to 4 Br, and to 3 O of the surface; counted from free HfBr4's Hf bonded to 4 Br; its sort is unchecked against measurements", "r²SCAN": -1.77, "HSE06": -1.75, "PBEsol": -1.82}], "agreement": {"margin": 0.1, "all methods": {"on_each_member's_sign": {"agree": 3, "disagree": 0}, "on_each_pair's_order": {"agree": 2, "disagree": 0, "too_close_to_tell": 1}}, "HSE06 against r²SCAN": {"on_each_member's_sign": {"agree": 3, "disagree": 0}, "on_each_pair's_order": {"agree": 2, "disagree": 0, "too_close_to_tell": 1}, "mean_difference": 0.0633, "mean_absolute_difference_as_percent_of_the_mean_size": 4.0, "mean_absolute_difference_in_changes_between_members_as_percent_of_their_mean_size": 40.6}, "PBEsol against r²SCAN": {"on_each_member's_sign": {"agree": 3, "disagree": 0}, "on_each_pair's_order": {"agree": 2, "disagree": 0, "too_close_to_tell": 1}, "mean_difference": -0.06, "mean_absolute_difference_as_percent_of_the_mean_size": 3.8, "mean_absolute_difference_in_changes_between_members_as_percent_of_their_mean_size": 6.3}}}, {"quantity": "Br 3d5/2 binding energy from the clean face's vacuum level, in eV", "methods_and_checks": ["Plane-wave PAW DFT in VASP 6.6.1, as the difference of total energies with and without a core hole, corrected on a surface for the hole's periodic images. Each functional takes the same structure, which r²SCAN+rVV10 in our DFT code relaxed, mostly from a learned potential's proposal. Each element's binding energies are tied to one measured line, so the functionals' agreement on their size shows little, and it's their changes between members that test them. The runs have a frozen core, and on our test molecules r²SCAN's 2p shifts of Al, Si, P and S were on average 6 to 7% larger than all-electron PySCF's, by up to 0.6 eV, and some metals' were off by as large a share or more. A small shift whose initial- and final-state parts nearly cancel can be off by a larger one. A member with unlike atoms of an element gives the sort that its note names. Unless the quantity names an element, that atom can be of another element from one member to the next, as the one that binds comes first. Outside metals each face has its own zero, its vacuum level, so a change of binding energy between faces includes that of their potentials, and spectra wouldn't show it as it stands. Members can differ in their site and coverage, and their own records have the known errors."], "members": [{"member": "SiBr4", "note": "3d5/2 of Br in SiBr4, bonded to Si; the mean of 2 at 73.88 and 2 at 74.62 in r²SCAN; its sort is unchecked against measurements", "r²SCAN": 74.25, "HSE06": 74.24, "PBEsol": 74.23}, {"member": "TiBr4", "note": "3d5/2 of Br in TiBr4, bonded to Ti; the mean of 2 at 73.10 and 2 at 73.57 in r²SCAN; its own record has a doubt; its sort is unchecked against measurements", "r²SCAN": 73.34, "HSE06": 73.39, "PBEsol": 73.38}, {"member": "HfBr4", "note": "3d5/2 of Br in HfBr4, bonded to Hf, and to Al of the surface; its sort is unchecked against measurements", "r²SCAN": 73.81, "HSE06": 73.83, "PBEsol": 73.83}], "agreement": {"margin": 0.1, "all methods": {"on_each_member's_sign": {"agree": 3, "disagree": 0}, "on_each_pair's_order": {"agree": 3, "disagree": 0}}, "HSE06 against r²SCAN": {"on_each_member's_sign": {"agree": 3, "disagree": 0}, "on_each_pair's_order": {"agree": 3, "disagree": 0}, "mean_difference": 0.02, "mean_absolute_difference_as_percent_of_the_mean_size": 0.0, "mean_absolute_difference_in_changes_between_members_as_percent_of_their_mean_size": 6.6}, "PBEsol against r²SCAN": {"on_each_member's_sign": {"agree": 3, "disagree": 0}, "on_each_pair's_order": {"agree": 3, "disagree": 0}, "mean_difference": 0.0133, "mean_absolute_difference_as_percent_of_the_mean_size": 0.0, "mean_absolute_difference_in_changes_between_members_as_percent_of_their_mean_size": 6.6}}}, {"quantity": "shift from the substrate's own line, of a surface atom that the species has changed, in eV", "methods_and_checks": ["Plane-wave PAW DFT in VASP 6.6.1, as the difference of total energies with and without a core hole, corrected on a surface for the hole's periodic images. Each functional takes the same structure, which r²SCAN+rVV10 in our DFT code relaxed, mostly from a learned potential's proposal. Each element's binding energies are tied to one measured line, so the functionals' agreement on their size shows little, and it's their changes between members that test them. The runs have a frozen core, and on our test molecules r²SCAN's 2p shifts of Al, Si, P and S were on average 6 to 7% larger than all-electron PySCF's, by up to 0.6 eV, and some metals' were off by as large a share or more. A small shift whose initial- and final-state parts nearly cancel can be off by a larger one. A member with unlike atoms of an element gives the sort that its note names. Unless the quantity names an element, that atom can be of another element from one member to the next, as the one that binds comes first. Outside metals each face has its own zero, its vacuum level, so a change of binding energy between faces includes that of their potentials, and spectra wouldn't show it as it stands. Members can differ in their site and coverage, and their own records have the known errors."], "members": [{"member": "SiBr4", "note": "1s of surface O bonded to H and Al, and to Si of the species; its sort is unchecked against measurements", "r²SCAN": 2.28, "HSE06": 2.3, "PBEsol": 2.17}, {"member": "TiBr4", "note": "1s of surface O bonded to H and Al, and to Ti of the species; its own record has a doubt; its sort is unchecked against measurements", "r²SCAN": 0.8, "HSE06": 0.86, "PBEsol": 0.77}, {"member": "HfBr4", "note": "1s of surface O bonded to 3 Al, and to Hf of the species; its sort is unchecked against measurements", "r²SCAN": -0.1, "HSE06": -0.08, "PBEsol": -0.05}], "agreement": {"margin": 0.1, "all methods": {"on_each_member's_sign": {"agree": 2, "disagree": 0, "too_close_to_tell": 1}, "on_each_pair's_order": {"agree": 3, "disagree": 0}}, "HSE06 against r²SCAN": {"on_each_member's_sign": {"agree": 2, "disagree": 0, "too_close_to_tell": 1}, "on_each_pair's_order": {"agree": 3, "disagree": 0}, "mean_difference": 0.0333, "mean_absolute_difference_as_percent_of_the_mean_size": 3.1, "mean_absolute_difference_in_changes_between_members_as_percent_of_their_mean_size": 1.7}, "PBEsol against r²SCAN": {"on_each_member's_sign": {"agree": 2, "disagree": 0, "too_close_to_tell": 1}, "on_each_pair's_order": {"agree": 3, "disagree": 0}, "mean_difference": -0.03, "mean_absolute_difference_as_percent_of_the_mean_size": 6.0, "mean_absolute_difference_in_changes_between_members_as_percent_of_their_mean_size": 6.7}}}]}